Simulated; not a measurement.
{"formula": "K3NaPu2O6", "space_group": "C2/c", "property": "barrier to an ion's migration", "of": {"ion": "O", "charge": -2, "mechanism": "vacancy", "path": "the easiest"}, "method": {"name": "r²SCAN in a supercell, on paths from nudged elastic bands in the learned potential PET-OMat", "program": "The DFT code, with UPET 0.3.1 and ASE 3.30 for the paths", "known_error": "For doubly charged ions in magnets we have compared only two barriers with measurements, and r²SCAN+U was within the measured range for Co in CoO, and 0.4 eV above it for Ni in NiO, where half of that came from a saddle that ended in a higher electronic state."}, "notes": ["The search ran in the learned potential PET-OMat, in a supercell of 72 atoms that repeats every 10.5 Å, with the crystal's lattice held. The vacancy is made by removing O²⁻, against a uniform background charge.", "The values leave out spin–orbit coupling.", "The remaining notes are on the crystal's structure and ground state.", "A partly filled 5f shell has several states in r²SCAN, and a calculation can end in one that is up to 0.1 eV per atom above the lowest, with another gap and another ranking of the magnetic orders.", "r²SCAN puts the filled 5f levels of plutonium too high and the empty ones too low, so the real gap may be much wider than r²SCAN's, as it was by 1.5 to 2 eV in our tests of three dioxides.", "With spin–orbit coupling a gap in r²SCAN is usually too narrow, so it needn't be nearer the real one than the gap without.", "r²SCAN can choose the wrong magnetic order, or give one to a crystal that really has none."], "caution": "Some of these results are doubtful; see the notes after them.", "structure": {"cell": {"a": 6.097, "b": 10.465, "c": 12.486, "beta": 99.32}, "sites": [["K", "4c", 0.25, 0.25, 0], ["K", "8f", 0.2323, 0.0779, 0.5], ["Na", "4e", 0, 0.9161, 0.25], ["Pu", "4e", 0, 0.2499, 0.25], ["Pu", "4e", 0, 0.5835, 0.25], ["O", "8f", 0.0974, 0.4164, 0.1532], ["O", "8f", 0.1523, 0.0997, 0.1553], ["O", "8f", 0.1526, 0.2676, 0.6542]], "relaxed_in": "r²SCAN", "starting_structure": "a guess, made by putting other elements into another crystal's structure, and relaxing or resizing it with learned potentials"}, "values": {"barrier_eV": null}, "ground_state": {"method": "r²SCAN", "program": "dft", "energy_above_hull_meV_per_atom": 0, "magnetic_order": "ferromagnetic", "kind_of_order_is_decided_in_this_method": false}, "notes_on_the_results": {"notes": ["No barrier is given, since with the charge of O as a simple ion, the saddle's supercell has no gap left, so either that isn't its charge or the supercell is too small.", "As the potential relaxes it in this supercell, without DFT, the vacancy is lowest at O3. It is 0.01 eV higher at O1 and 0.07 eV higher at O2. In r²SCAN, O1 is the lowest, and O3 is 0.02 eV higher and O2 is 0.14 eV higher.", "Energies are counted from the vacancy's lowest form, and the potential's values, in the same supercell, are in brackets. Those values and all of the potential's other figures below come from structures that the potential relaxed and DFT didn't. The vacancy's hops calculated in r²SCAN are one from O3 to O2, of 2.84 Å, with its saddle at 0.84 eV (0.96); one from O1 to O1, of 2.86 Å along [1 0 −1], at 0.84 eV (1.00); one from O1 to O3, of 3.33 Å, at 1.15 eV (1.15); one from O1 to O3, of 3.32 Å, at 1.16 eV (1.16); one from O3 to O2, of 3.35 Å, at 1.32 eV (1.35); one from O1 to O2, of 3.33 Å, at 1.36 eV (1.33).", "The potential's own energies, on structures that it relaxed and DFT didn't, give 1.16 eV in this supercell. Taken as they stand, DFT's give a path in the ab plane at 1.16 eV. That figure fails a check, so it may be far off, and doesn't count as a value.", "In the supercell the potential has 1.16 eV for the saddle that limits its own easiest path, and on the same structures, with no atom moved, a second potential, MACE-MPA-0, has 1.12 eV.", "The remaining notes are on the crystal's structure and ground state.", "The ground state's moments on plutonium are the spins alone, without the orbital moments that spin–orbit coupling brings. The real moments on plutonium, and their order, may be quite different, or they may vanish.", "The magnetic order is undecided, since the lowest states are too close to rank with confidence."]}, "run_times": {"this_property": ["The learned potential PET-OMat, relaxations and nudged elastic bands for a vacancy's hops, then single points of the smaller cell in MACE-MPA-0 (71 atoms, at least 21 paths, minima and saddles relaxed again with 287 atoms): 29 min on 16 vCPUs (AMD EPYC).", "The learned potential PET-OMat, finite-difference Hessian to precondition DFT's steps, 9 runs (71 atoms): 32 to 36 s each on 4 vCPUs (Intel Xeon), summing to 5.2 min.", "r²SCAN single point, 40 runs (71 atoms, 4 k-points, spin-polarised, charged cell): 2.8 to 35 min each on 16 vCPUs, summing to 8.8 h.", "r²SCAN single point, with its SCF unconverged (71 atoms, 4 k-points, spin-polarised, charged cell): 6.8 min on 16 vCPUs (Intel Xeon).", "Together these used 151 vCPU-hours."]}}